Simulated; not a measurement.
{"formula": "Ba7Au4Zn", "space_group": "Cm", "property": "Mössbauer parameters", "of": {"nucleus": "197Au"}, "method": {"name": "r²SCAN", "program": "dft", "known_error": "Those of linear gold(I) were 11 to 38% too small, and those of square-planar gold(III) up to 1.9 mm/s off, most of all where the measured one is near zero. These runs use the DFT code's usual PAW data, as the ground state did."}, "notes": ["The hyperfine field rests on the calculated magnetic order, leaves out its orbital and dipolar parts, which can be as large, and isn't given as a value. It has hardly been tested at this nucleus, and may be several times off.", "Spin–orbit coupling is left out, which can move the gradients at and beside Au. In our tests it moved some heavy elements' by next to nothing, and Bi's in Bi₂Se₃ by over half.", "The gradients are those of the magnetic state, whose order, uneven filling of the orbitals or slight distortion can give a site a gradient or an asymmetry that the structure's symmetry forbids.", "The line was fitted to shifts from −1.47 to +2.45 mm/s, so one outside that range may be further off."], "caution": "The crystal's structure or ground state is in some doubt; see the notes after the results.", "structure": {"cell": {"a": 15.758, "b": 4.565, "c": 14.225, "beta": 103.84}, "sites": [["Ba", "2a", 0, 0, 0], ["Ba", "2a", 0.0814, 0, 0.574], ["Ba", "2a", 0.2877, 0, 0.4324], ["Ba", "2a", 0.3887, 0, 0.7367], ["Ba", "2a", 0.5398, 0, 0.2796], ["Ba", "2a", 0.6964, 0, 0.8369], ["Ba", "2a", 0.7776, 0, 0.1392], ["Au", "2a", 0.0423, 0, 0.7876], ["Au", "2a", 0.1562, 0, 0.2072], ["Au", "2a", 0.3403, 0, 0.968], ["Au", "2a", 0.7425, 0, 0.6074], ["Zn", "2a", 0.9228, 0, 0.3691]], "relaxed_in": "r²SCAN", "starting_structure": "a calculated one from the Alexandria database"}, "values": {"sites": {"Au1": {"isomer_shift_mm_per_s": null, "quadrupole_splitting_mm_per_s": 0.29, "Vzz_1e21_V_per_m2": 2.7, "asymmetry": 0.19, "Vzz_axis": "at 62° to its shortest bond (to Ba)", "contact_hyperfine_field_T": null}, "Au2": {"isomer_shift_mm_per_s": null, "quadrupole_splitting_mm_per_s": -1.12, "Vzz_1e21_V_per_m2": -10.5, "asymmetry": 0.25, "Vzz_axis": "towards a neighbouring Ba", "contact_hyperfine_field_T": null}, "Au3": {"isomer_shift_mm_per_s": null, "quadrupole_splitting_mm_per_s": -1.1, "Vzz_1e21_V_per_m2": -10.2, "asymmetry": 0.31, "Vzz_axis": "along c", "contact_hyperfine_field_T": null}, "Au4": {"isomer_shift_mm_per_s": null, "quadrupole_splitting_mm_per_s": -0.91, "Vzz_1e21_V_per_m2": -8.31, "asymmetry": 0.42, "Vzz_axis": "at 84° to its shortest bond (to Ba)", "contact_hyperfine_field_T": null}}}, "ground_state": {"method": "r²SCAN", "program": "dft", "energy_above_hull_meV_per_atom": 46, "magnetic_order": "ferromagnetic", "kind_of_order_is_decided_in_this_method": false}, "notes_on_the_results": {"notes": ["The parameters are for atoms at rest. Velocities are for the γ ray of 77.3 keV. The splitting has the sign of eQVzz, for the ground level's tabulated quadrupole moment Q of +547 mb (Stone, IAEA, INDC(NDS)-0833, 2021). A site's number counts its element's sites in the structure's order.", "At Au1 the isomer shift comes out as +8.90 mm/s.", "At Au1 the calculation gives a contact hyperfine field of −2.3 T, counted as positive along the crystal's net spin moment.", "At Au2 the isomer shift comes out as +8.79 mm/s.", "At Au2 the calculation gives a contact hyperfine field of +10.7 T, counted as positive along the crystal's net spin moment.", "At Au3 the isomer shift comes out as +7.41 mm/s.", "At Au3 the calculation gives a contact hyperfine field of −5.0 T, counted as positive along the crystal's net spin moment.", "At Au4 the isomer shift comes out as +7.51 mm/s.", "At Au4 the calculation gives a contact hyperfine field of +0.6 T, counted as positive along the crystal's net spin moment.", "The isomer shift is against a source in Pt, from the density at the nucleus by a straight line that is fitted to the measured shifts of 12 sites. It misses those by nearly a fifth of their range, so the shift isn't given as a value.", "The remaining notes are on the crystal's structure and ground state.", "The magnetic order is undecided, since no order with opposed spins was tried. DFT often gives a metal weak moments that the real one lacks, so this one's may not be real."]}, "run_times": {"this_property": ["r²SCAN single point with electric field gradients (12 atoms, 432 k-points, spin-polarised): 13 min on 16 vCPUs (Intel Xeon).", "r²SCAN single point with electric field gradients on a coarser k-mesh as a check (12 atoms, 225 k-points, spin-polarised): 7.4 min on 16 vCPUs (Intel Xeon).", "Together these used 5.3 vCPU-hours."]}}